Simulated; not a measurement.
{"formula": "MgZr2Mn", "space_group": "P4/mmm", "property": "optical response and colour of a metal", "method": {"name": "r²SCAN", "program": "dft", "known_error": "In our tests on 21 metals, its reflectance near 633 nm missed the measured one by 4 percentage points in the median, but by 19 to 28 in copper, TiN and AuAl₂, and in an earlier test by 38 in VN."}, "notes": ["The spectrum is that of independent particles, without local fields or spin–orbit coupling. The free electrons' damping isn't calculated, but taken as 0.1 eV. The transitions between bands are smeared by 0.1 eV, and their lifetimes, which would smooth peaks and dips, are left out.", "A reflectance is a flat surface's at normal incidence, and the colour is that of its mirror reflection in daylight. They and ε are means over polarisations. The film is free-standing and has that mean ε, and the sunlight is AM1.5G. The sphere is far smaller than the wavelength, and a value for a range is a mean over photon energy.", "These are the figures of the magnetic order that is given, and can change much with that order. The plasma energy and colour can be far off if the moments are false.", "The lowest plasmon is taken as the first energy at which ε₁ rises through zero with an ε₂ under 2, or under 5 if that zero is sharp. The strongest peak of energy loss can lie far higher. Over 8 eV ε₁ often grazes zero, so the plasmon can be many eV wide, and another zero could have counted. Its energy hasn't been tested against measurement.", "The remaining notes are on the crystal's structure and ground state.", "r²SCAN can give a metal moments that are too large, or that the real one lacks, and can choose the wrong order."], "caution": "The crystal's structure or ground state is in some doubt; see the notes after the results.", "structure": {"cell": {"a": 3.05, "c": 9.006}, "sites": [["Mg", "1a", 0, 0, 0], ["Zr", "2h", 0.5, 0.5, 0.2831], ["Mn", "1b", 0, 0, 0.5]], "relaxed_in": "r²SCAN", "starting_structure": "a calculated one from the Alexandria database"}, "values": {"unscreened_plasma_energy_of_free_electrons_eV": 4.32, "least_unscreened_plasma_energy_over_polarisations_eV": 3.57, "polarisation_of_plasmon_and_onset": "across c", "lowest_plasmon_eV": 14.5, "interband_onset_eV": null, "reflectance_percent": {"450 nm": 58, "550 nm": 57, "633 nm": 58, "650 nm": 58}, "permittivity_at_633_nm": {"ε1": -2.4, "ε2": 23}, "interband_ε2": {"0.5 eV": 29, "0.75 eV": 32, "1 eV": 28, "1.25 eV": 25, "1.5 eV": 32, "2 eV": 22, "3 eV": 11, "5 eV": 6.9}, "plasmonic_quality_−ε1/ε2_at_633_nm": 0.11, "colour_CIELAB": {"L*": 80, "a*": 1, "b*": 0, "C*": 1}, "sunlight_absorbed_by_an_opaque_piece_percent": 41, "daylight_through_a_10_nm_film_percent": 21, "width_of_hyperbolic_range_eV": 0.0, "absorption_of_a_small_sphere_in_water_um2_per_um3": {"400 to 700 nm": 16, "700 to 1350 nm": 4.9}, "mean_interband_ε2_from_800_to_2500_nm": 29}, "ground_state": {"method": "r²SCAN", "program": "dft", "energy_above_hull_meV_per_atom": 67, "magnetic_order": "ferromagnetic", "kind_of_order_is_decided_in_this_method": false}, "notes_on_the_results": {"notes": ["The free electrons' plasma energy is 4.32 eV (4.7 across c and 3.6 along c). The plasmon is given for light polarised across c, where the crystal conducts best. That polarisation's ε₁ first rises through zero at 1.03 eV, but with an ε₂ of 31 that is too damped to count as a plasmon. The lowest zero that is sharp, or has little loss, is the plasmon at 14.50 eV.", "Up to 8 eV, the mean ε₂ of the transitions between bands has a local peak of 32 at 1.5 eV. For light polarised across c, the ε₂ of the transitions between bands is already over 1 at 0.3 eV, the lowest energy that is looked at, so no onset is given. A clear window, in which it stays under 1 just above the plasmon, is looked for only where the plasmon lies under 5 eV.", "At 633 nm, depending on the polarisation, it reflects 59% across c and 56% along c, a contrast of 3 points.", "The absorption of a small sphere of it in water has no strong, clear peak between 0.5 and 5 eV, but rises to 67 μm² per μm³ by 5 eV. The sphere's plasmon needs ε₁ near −3.5 and a small ε₂.", "From 4.77 eV to 5.51 eV, ε₁ is negative for one polarisation and positive for another, and that is the widest of several such stretches. But to count as hyperbolic it has to be larger in size than ε₂ in both, and no such range is 0.05 eV wide. Within that stretch it comes nearest at 5.04 eV, where ε is −4.5 + 7.1i across c and 0.80 + 5.9i along c.", "The remaining notes are on the crystal's structure and ground state.", "The magnetic order is undecided, since the lowest states are too close to rank with confidence."]}, "run_times": {"this_property": ["r²SCAN single point with independent-particle optics (4 atoms, 2,420 k-points, 605-point k-mesh for the optics, 67 bands, k·p interpolation between the k-points, spin-polarised): 85 s on 4 vCPUs (AMD EPYC)."]}}